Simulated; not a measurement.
{"formula": "BaBS3", "space_group": "P1", "property": "refractive index and optical absorption", "method": {"name": "r²SCAN+rVV10 by independent particles, moved to HSE06's gap, without excitons, local fields, phonons or spin–orbit coupling", "program": "dft", "known_error": "In our tests on 54 crystals with direct gaps over 1.2 eV, it missed the refractive index measured below the gap by 3% on average, while Abbe numbers were about a quarter too high, and absorption near the edge was often only half the measured."}, "notes": ["Local fields, which are strong in a molecule or a molecular ion, would lower the index most along its bonds, and can halve the birefringence.", "The onsets share the error of HSE06's gap. In our tests on 150 semiconductors to which it gave 1 to 4 eV, HSE06 missed the measured gap by 0.3 eV on average, and was up to about 1 eV too narrow in ionic ones.", "Coordinates of k are in the reciprocal axes of the conventional cell.", "The remaining notes are on the crystal's structure and ground state.", "The gap in r²SCAN+rVV10 is typically 20 to 30% too narrow, by our tests."], "structure": {"cell": {"a": 4.38, "b": 6.617, "c": 9.372, "alpha": 70.56, "beta": 78.41, "gamma": 89.7}, "sites": [["Ba", "1a", 0, 0, 0], ["Ba", "1a", 0.2081, 0.6814, 0.5655], ["B", "1a", 0.2783, 0.3272, 0.232], ["B", "1a", 0.5497, 0.592, 0.8777], ["S", "1a", 0.3848, 0.5874, 0.0752], ["S", "1a", 0.42, 0.0743, 0.2376], ["S", "1a", 0.5927, 0.3672, 0.8095], ["S", "1a", 0.638, 0.8687, 0.751], ["S", "1a", 0.8134, 0.6377, 0.3421], ["S", "1a", 0.9913, 0.3358, 0.3994]], "relaxed_in": "r²SCAN+rVV10", "starting_structure": "a calculated one from the Alexandria database"}, "values": {"refractive_index_at_long_wavelengths": 2.16, "electronic_permittivity": 4.66, "refractive_index_at_589_nm": 2.27, "refractive_index_at_589_nm_by_polarisation": {"at 24° from a": 2.04, "at 41° from c": 2.3, "at 25° from b": 2.46}, "birefringence_at_long_wavelengths": 0.342, "birefringence_at_589_nm": 0.416, "abbe_number": null, "onset_of_direct_absorption_at_1_per_μm_eV": 2.6, "onset_above_band_gap_eV": 0.1, "onset_of_direct_absorption_at_10_per_μm_eV": 3.42, "direct_absorption_at_589_nm_per_μm": 0, "efficiency_of_an_ideal_solar_cell_0.5_μm_thick_by_direct_absorption_percent": 9.8}, "ground_state": {"method": "r²SCAN+rVV10", "program": "dft", "energy_above_hull_meV_per_atom": 54, "magnetic_order": "none"}, "notes_on_the_results": {"notes": ["Every transition is moved up by 0.63 eV, which makes the least direct gap 2.53 eV, as in HSE06. The band gap in HSE06 is 2.50 eV, and without phonons nothing is absorbed between the two.", "The transition across r²SCAN+rVV10's least direct gap, at the zone-boundary point k = (0.5, 0, 0), is weak: its Kane energy 2|p|²/m is 0.14 eV, as a mean over polarisations. The first transition at that point whose mean Kane energy is 1 eV or more lies 1.96 eV higher.", "Some polarisation reaches 1 per μm at 2.55 eV, and at 2.86 eV all of them do, a spread of 0.30 eV. The first polarisation lies at 29° from b and the last at 41° from a, 80° apart.", "Up to 10 eV, the mean ε₂, smoothed, has peaks of 1.8 at 3.5 eV, 4.0 at 4.9 eV and 6.3 at 7.2 eV.", "The mean index rises by 0.1421 from 656 to 486 nm, for an Abbe number of 9.0, which doesn't count, since the crystal absorbs at or near those wavelengths.", "Sunlight (AM1.5G) offers 6.2 mA/cm² above the band gap of 2.50 eV, of which a film 500 nm thick on a mirror, with no reflection at its front, absorbs 4.9. With only the radiative loss of a perfect absorber with that gap, a film's efficiency would be 9.8%."]}, "run_times": {"this_property": ["HSE06 single point with band energies (10 atoms, 36 k-points, bands at 4 k-points): 18 s on 16 vCPUs (AMD EPYC).", "r²SCAN+rVV10 single point with independent-particle optics, 2 runs (10 atoms, 84 k-points): 21 s (1 k-point for the optics, 28 empty bands) and 84 s (56 empty bands) on 16 vCPUs (AMD EPYC).", "Together these used 33 vCPU-minutes."]}}